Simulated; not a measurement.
{"formula": "In3ZrS6", "space_group": "P2_1/m", "property": "electric field gradients and quadrupole couplings", "method": {"name": "r²SCAN", "program": "dft", "known_error": "In our tests on 74 crystals, 83 quadrupole couplings of various elements lay typically 10% from the measured ones, and within 25% four times in five, though small ones can be far off."}, "notes": ["The gradients are for atoms at rest. Vzz is the tensor's principal value of largest size. A coupling is the size of eQVzz/h, for the isotope's tabulated quadrupole moment Q (Stone, IAEA, INDC(NDS)-0833, 2021). A site's number counts its element's sites in the structure's order.", "Spin–orbit coupling is left out, which can move the gradients at and beside In. In our tests it moved some heavy elements' by next to nothing, and Bi's in Bi₂Se₃ by over half."], "caution": "Some of these results are doubtful; see the notes after them.", "structure": {"cell": {"a": 11.398, "b": 3.765, "c": 12.12, "beta": 114.79}, "sites": [["In", "2e", 0.0776, 0.25, 0.4437], ["In", "2e", 0.6089, 0.25, 0.2946], ["In", "2e", 0.7892, 0.25, 0.7902], ["Zr", "2e", 0.3151, 0.25, 0.9794], ["S", "2e", 0.3225, 0.25, 0.552], ["S", "2e", 0.3612, 0.25, 0.2426], ["S", "2e", 0.5064, 0.25, 0.8997], ["S", "2e", 0.7572, 0.25, 0.1939], ["S", "2e", 0.8493, 0.25, 0.0093], ["S", "2e", 0.9486, 0.25, 0.7057]], "relaxed_in": "r²SCAN", "starting_structure": "a calculated one from the Alexandria database"}, "values": {"sites": {"In1": {"Vzz_1e21_V_per_m2": -4.51, "asymmetry": 0.12, "Vzz_axis": "at 57° to its shortest bond (to S)", "isotope": "115In", "quadrupole_coupling_size_MHz": 84.1, "highest_NQR_line_MHz": 14.0}, "In2": {"Vzz_1e21_V_per_m2": -8.94, "asymmetry": 0.9, "Vzz_axis": "at 17° to its shortest bond (to S)", "isotope": "115In", "quadrupole_coupling_size_MHz": 167, "highest_NQR_line_MHz": 25.9}, "In3": {"Vzz_1e21_V_per_m2": -9.51, "asymmetry": 0.41, "Vzz_axis": "at 18° to its shortest bond (to S)", "isotope": "115In", "quadrupole_coupling_size_MHz": 178, "highest_NQR_line_MHz": 29.2}, "Zr": {"Vzz_1e21_V_per_m2": 5.43, "asymmetry": 0.27, "isotope": "91Zr", "quadrupole_coupling_size_MHz": 23.1, "highest_NQR_line_MHz": 6.84}, "S1": {"Vzz_1e21_V_per_m2": -5.45, "asymmetry": 0.65, "isotope": "33S", "quadrupole_coupling_size_MHz": 9.14, "highest_NQR_line_MHz": 4.88}, "S2": {"Vzz_1e21_V_per_m2": -7.15, "asymmetry": 0.8, "isotope": "33S", "quadrupole_coupling_size_MHz": 12.0, "highest_NQR_line_MHz": 6.61}, "S3": {"Vzz_1e21_V_per_m2": -1.58, "asymmetry": 0.73, "isotope": "33S", "quadrupole_coupling_size_MHz": 2.66, "highest_NQR_line_MHz": 1.44}, "S4": {"Vzz_1e21_V_per_m2": 7.37, "asymmetry": 0.37, "isotope": "33S", "quadrupole_coupling_size_MHz": 12.4, "highest_NQR_line_MHz": 6.33}, "S5": {"Vzz_1e21_V_per_m2": 6.69, "asymmetry": 0.23, "isotope": "33S", "quadrupole_coupling_size_MHz": 11.2, "highest_NQR_line_MHz": 5.66}, "S6": {"Vzz_1e21_V_per_m2": -9.68, "asymmetry": 0.75, "isotope": "33S", "quadrupole_coupling_size_MHz": 16.2, "highest_NQR_line_MHz": 8.85}}}, "ground_state": {"method": "r²SCAN", "program": "dft", "energy_above_hull_meV_per_atom": 105, "magnetic_order": "none"}, "notes_on_the_results": {"notes": ["By Löwdin's projections, In1's p orbital along the axis of Vzz holds 0.62 electrons, and the two across it 0.48 each on average; In2's p orbital along the axis of Vzz holds 0.54 electrons, and the two across it 0.49 each on average; In3's p orbital along the axis of Vzz holds 0.56 electrons, and the two across it 0.48 each on average. These counts move charge from anions to cations, so they compare only between sites with like neighbours, and to about 0.03 electron. In our tests an imbalance of under 0.2 electron followed the gradient poorly.", "At Zr, S1, S2, S3, S4, S5 and S6, a coarser mesh of k-points may change the gradient by up to a quarter, or by 0.04 × 10²¹ V/m² where it is small.", "Where the asymmetry is near 1, Vzz's sign and axis say little.", "The remaining notes are on the crystal's structure and ground state.", "The ground state's bands, in r²SCAN, touch or overlap only slightly, and that functional can close a real gap."]}, "run_times": {"this_property": ["r²SCAN single point with electric field gradients, 2 runs (20 atoms): 21 s (192 k-points) and 32 s (420 k-points) on 16 vCPUs (AMD EPYC).", "r²SCAN single point (20 atoms, 192 k-points): 30 s on 16 vCPUs (AMD EPYC).", "Together these used 22 vCPU-minutes."]}}